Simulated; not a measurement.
{"formula": "Y6Rh2Bi", "space_group": "Immm", "property": "electric field gradients and quadrupole couplings", "method": {"name": "r²SCAN", "program": "dft", "known_error": "In our tests on 74 crystals, none a known magnet or with a U, 83 quadrupole couplings lay typically 10% from the measured ones, but small ones can be far off, and in four salts with nearly degenerate d orbitals Fe's Mössbauer splittings were mostly 1.6 to 3 times too large."}, "notes": ["The gradients are for atoms at rest. Vzz is the tensor's principal value of largest size. A coupling is the size of eQVzz/h, for the isotope's tabulated quadrupole moment Q (Stone, IAEA, INDC(NDS)-0833, 2021, and for Bi arXiv:2503.19488). A site's number counts its element's sites in the structure's order. The gradients are calculated with harder PAW data than usual, which can change the gradients at elements other than Bi by about a tenth.", "Spin–orbit coupling is left out, which can move the gradients at and beside Bi. In our tests it moved some heavy elements' by next to nothing, and Bi's in Bi₂Se₃ by over half.", "The gradients are those of the magnetic state, whose order, uneven filling of the orbitals or slight distortion can give a site a gradient or an asymmetry that the structure's symmetry forbids. Where it makes a site's atoms differ, the largest is given. An NQR line leaves out the hyperfine field of that order, which would split it."], "caution": "Some of these results are doubtful; see the notes after them.", "structure": {"cell": {"a": 9.46, "b": 9.827, "c": 10.438}, "sites": [["Y", "8l", 0, 0.2923, 0.231], ["Y", "8m", 0.188, 0, 0.1693], ["Y", "8n", 0.2952, 0.3203, 0], ["Rh", "4g", 0, 0.1622, 0], ["Rh", "4i", 0, 0, 0.3655], ["Bi", "2b", 0, 0.5, 0.5], ["Bi", "2d", 0.5, 0, 0.5]], "relaxed_in": "r²SCAN", "starting_structure": "a calculated one from the Alexandria database"}, "values": {"sites": {"Y1": {"Vzz_1e21_V_per_m2": -3.53, "asymmetry": 0.03}, "Y2": {"Vzz_1e21_V_per_m2": 2.15, "asymmetry": 0.24}, "Y3": {"Vzz_1e21_V_per_m2": -10.9, "asymmetry": 0.7}, "Rh1": {"Vzz_1e21_V_per_m2": 19.1, "asymmetry": 0.56}, "Rh2": {"Vzz_1e21_V_per_m2": -13.3, "asymmetry": 0.49}, "Bi1": {"Vzz_1e21_V_per_m2": -14.5, "asymmetry": 0.92, "Vzz_axis": "along a", "isotope": "209Bi", "quadrupole_coupling_size_MHz": 148, "highest_NQR_line_MHz": 22.9}, "Bi2": {"Vzz_1e21_V_per_m2": 24.6, "asymmetry": 0.31, "Vzz_axis": "along b (towards a neighbouring Rh)", "isotope": "209Bi", "quadrupole_coupling_size_MHz": 251, "highest_NQR_line_MHz": 41.4}}}, "ground_state": {"method": "r²SCAN", "program": "dft", "energy_above_hull_meV_per_atom": 66, "magnetic_order": "ferromagnetic", "kind_of_order_is_decided_in_this_method": false}, "notes_on_the_results": {"notes": ["By Löwdin's projections, Bi1's p orbital along the axis of Vzz holds 1.31 electrons, and the two across it 1.27 each on average; Bi2's p orbital along the axis of Vzz holds 1.17 electrons, and the two across it 1.28 each on average. These counts move charge from anions to cations, so they compare only between sites with like neighbours, and to about 0.03 electron. In our tests an imbalance of under 0.2 electron followed the gradient poorly.", "At Y1, Y2, Y3, Rh1 and Rh2, a coarser mesh of k-points may change the gradient by up to a quarter, or by 0.04 × 10²¹ V/m² where it is small.", "Where the asymmetry is near 1, Vzz's sign and axis say little.", "The remaining notes are on the crystal's structure and ground state.", "DFT often gives a metal weak moments that the real one lacks, so this one's may not be real."]}, "run_times": {"this_property": ["r²SCAN single point with electric field gradients, 2 runs (18 atoms, spin-polarised, 800 eV cutoff): 3.7 min (192 k-points) and 7.1 min (384 k-points) on 16 vCPUs (Intel Xeon).", "r²SCAN single point (18 atoms, 192 k-points, spin-polarised): 1.9 min on 16 vCPUs (Intel Xeon).", "Together these used 3.4 vCPU-hours."]}}